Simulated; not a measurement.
{"formula": "Fr2MoCl6", "space_group": "Fm-3m", "property": "magnetic ground state among collinear orders", "method": {"name": "r²SCAN+U+rVV10 (U = 2.7 eV on Mo)", "program": "dft", "known_error": "On oxides and halides with a U in our tests, it told rightly whether a magnet has a net moment or is an antiferromagnet in 158 of 184, missed measured ordered moments by 0.3 μB on average, and gave an order to 10 of 11 that really have none."}, "notes": ["The moments are spins alone, and a site's is that within a sphere whose radius is about 0.4 of its atom's shortest bond. That holds only a third to three quarters of a 4d or 5d ion's spin.", "The values with spin–orbit coupling rest on a further run, with no atom moved and the spins started along c. All the others leave it out.", "Nearly all the compounds of Fr from which the hull is built are copies of like elements' compounds, so a missing competing phase is likelier than usual."], "caution": "Some of these results are doubtful; see the notes after them.", "structure": {"cell": {"a": 10.351}, "sites": [["Fr", "8c", 0.25, 0.25, 0.25], ["Mo", "4a", 0, 0, 0], ["Cl", "24e", 0.2323, 0, 0]], "relaxed_in": "r²SCAN+U+rVV10 (U = 2.7 eV on Mo)", "starting_structure": "a guess, made by putting other elements into another crystal's structure, with its cell estimated from like compounds, by learned potentials and a fit to DFT's volumes"}, "values": {"magnetic_order": "ferromagnetic", "kind_of_order_is_decided_in_this_method": false, "net_moment_μB_per_formula_unit": 2.0, "magnetisation_T": 0.084, "site_moments_μB": {"Mo": 1.45}, "with_spin_orbit": {"sizes_of_spin_moments_μB": {"Mo": 1.45}, "net_spin_moment_μB_per_formula_unit": 2.0}, "without_it_on_the_same_k_points": {"sizes_of_spin_moments_μB": {"Mo": 1.45}, "net_spin_moment_μB_per_formula_unit": 2.0}, "list_of_orders": [{"order": "spins opposed in half of the Mo–Mo pairs at 7.32 Å", "energy_meV_per_magnetic_atom": 0.0}, {"order": "parallel spins", "energy_meV_per_magnetic_atom": 0}, {"order": "spins opposed in 2/3 of the Mo–Mo pairs at 7.32 Å", "energy_meV_per_magnetic_atom": 0.3}, {"order": "no moments", "energy_meV_per_magnetic_atom": 1825}]}, "ground_state": {"method": "r²SCAN+U+rVV10", "program": "dft", "energy_above_hull_meV_per_atom": 0}, "notes_on_the_results": {"notes": ["By their coarse meshes of k-points, the list's energies can be several meV off.", "The magnetic order is undecided, since the lowest states are too close to rank with confidence. One of them has opposed spins and no net moment, and the values are for another. The spins lie 7.3 Å or more apart and hardly couple, so they would be paramagnetic at all but the lowest temperatures.", "This is the lowest state found from four collinear starts. The list's distances and energies, per Mo, are from rougher runs with fewer k-points, on the structure relaxed from parallel spins. With the full k-points, and relaxed only where that promised a gain, the best other state lies within 0.1 meV per Mo of it. The gap depends on the order: in r²SCAN+U+rVV10 and on the same k-points, another state, with opposed spins and no net moment, has a gap that is 0.11 eV wider. In the list, the state at +1825 is a metal.", "The electrons with a U may settle in several states, and this is the lowest that a search found in this cell. The orbitals with a U have less symmetry than the starting structure, and the atoms were free to follow. A run that starts from free atoms' orbitals, with high parallel spins, ends instead in a metal. That lies 37 meV per atom above the lowest state that a search of the orbitals finds, with both on a starting guess that a learned potential had relaxed and DFT hadn't.", "The gap in r²SCAN+U+rVV10 may be too narrow, but a U on Mo or W can also open a gap in a crystal that is really a metal."]}}